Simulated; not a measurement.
{"formula": "LiNH2", "space_group": "I-4", "property": "large polarons", "method": {"name": "r²SCAN, by Fröhlich's model and Feynman's solution of it, from the band masses, the Born charges and the vibrations at Γ", "program": "dft", "known_error": "In our tests on six simple semiconductors and halides, the electrons' coupling lay within 20% of the value that follows from measurements in five (listed by Devreese, arXiv:cond-mat/0004497) and was half of it in CuCl (whose measured phonon we took from memory), and holes, edges of d or f bands and compounds of Pb, Bi or Po weren't tested."}, "notes": ["Masses are in electron masses, at the polar phonons' energy from each band edge, and α is the Fröhlich coupling. The model leaves out short-range forces, which can trap a carrier whatever its α.", "Here k is in the reciprocal vectors of the cell that is given.", "The remaining notes are on the crystal's structure and ground state.", "The gap in r²SCAN is typically 20 to 30% too narrow, by our tests."], "caution": "The crystal's structure or ground state is in some doubt; see the notes after the results.", "structure": {"cell": {"a": 4.942, "c": 10.257}, "sites": [["Li", "2a", 0, 0, 0], ["Li", "2c", 0, 0.5, 0.25], ["Li", "4e", 0, 0, 0.2435], ["N", "8g", 0.2309, 0.255, 0.1341], ["H", "8g", 0.0836, 0.3325, 0.6248], ["H", "8g", 0.1099, 0.7292, 0.4412]], "relaxed_in": "r²SCAN", "starting_structure": "a measured one, of the deuterated compound, from the Crystallography Open Database"}, "values": {"electron_frohlich_coupling": 2.4, "electron_polaron_binding_meV": 169, "electron_polaron_mass_m_e": 0.93, "hole_frohlich_coupling": 9.4, "hole_polaron_binding_meV": null, "hole_polaron_mass_m_e": null, "mean_longitudinal_polar_phonon_meV": 68}, "ground_state": {"method": "r²SCAN", "program": "dft", "energy_above_hull_meV_per_atom": 0, "magnetic_order": "none"}, "notes_on_the_results": {"notes": ["ε∞ is 2.60 and ε₀ is 6.24, and 1/ε∞ − 1/ε₀, as a mean over directions, is 0.225. The longitudinal polar modes that screen most lie between 52 and 80 meV.", "Electrons, at Γ: the conductivity mass is 0.57, and α uses ⟨√m⟩² = 0.56. Summed over the polar modes, α is 2.40, and with a mean phonon of 68 meV the length √(ħ/2mω) is 10.0 Å. The polaron is bound by 169 meV, and its mass is 0.93.", "Holes, at the zone-boundary point k = (0.5, 0.5, 0): the conductivity mass is 7.5, and α uses ⟨√m⟩² = 8.7. Summed over the polar modes, α is 9.40, and with a mean phonon of 68 meV the length √(ħ/2mω) is 2.5 Å. The polaron is bound by 834 meV, and its mass is 980. With the band's anisotropy, the coupling adds to the polaron's mass, to first order, as α = 11.93 would in a round band. By direction and band, the masses run from about 2.2 to 75 or more, so one mass stands for them only roughly. The polaron's binding and mass count as no value, since so strongly coupled a carrier may well trap itself and hop, which a large polaron's model doesn't describe. Many carriers would lie further from the edge than the band was followed, so the conductivity mass and the polaron's mass are rough.", "Each band within 0.12 eV of an edge is calculated out to 0.4 Å⁻¹ from it, and interpolated smoothly between the calculated directions. The conductivity mass is from the carriers' mean squared speed in those bands, by Boltzmann's weights. Their kT is set to two fifths of the phonons' energy, so that a parabolic band's current would be carried at that energy.", "For the coupling and the range of masses, a band is taken as a parabola in each direction, which understates α and the polaron's mass where it flattens further out. Where it doesn't reach the phonons' energy, the parabola is fitted where it comes nearest to that, and is rough. In the coupling, a split-off band counts by its Boltzmann factor at 300 K, or is left out if it's over 0.04 eV away and flat in some direction. A polaron's mass is the conductivity mass times the factor that Feynman's whole solution gives for the ellipsoid that best fits its band.", "The remaining notes are on the crystal's structure and ground state.", "Only estimates put some other structures of this formula higher, so one may still be lower. They rest partly on a stored DFT result in the DFT code's r²SCAN+rVV10, shifted by a fit to the scale of the DFT code's r²SCAN, and partly on structures that a learned potential relaxed, and DFT didn't."]}, "run_times": {"this_property": ["r²SCAN DFPT Γ-point phonons, permittivity and Born charges with their ground state (16 atoms, 75 k-points, further k-points of its own for the field's response): 13 s on 16 vCPUs (AMD EPYC).", "r²SCAN single point with band energies, 2 runs (16 atoms, 75 k-points): 9 s (bands at 49 k-points) and 14 s (bands at 91 k-points) on 4 vCPUs (AMD EPYC).", "Together these used 5.0 vCPU-minutes."]}}